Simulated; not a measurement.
{"formula": "InMo6Se8", "space_group": "R-3", "property": "electric field gradients and quadrupole couplings", "method": {"name": "r²SCAN", "program": "dft", "known_error": "In our tests on 74 crystals, 83 quadrupole couplings of various elements lay typically 10% from the measured ones, and within 25% four times in five, though small ones can be far off."}, "notes": ["The gradients are for atoms at rest. Vzz is the tensor's principal value of largest size. A coupling is the size of eQVzz/h, for the isotope's tabulated quadrupole moment Q (Stone, IAEA, INDC(NDS)-0833, 2021). A site's number counts its element's sites in the structure's order.", "Spin–orbit coupling is left out, which can move the gradients at and beside In. In our tests it moved some heavy elements' by next to nothing, and Bi's in Bi₂Se₃ by over half."], "caution": "Some of these results are doubtful; see the notes after them.", "structure": {"cell": {"a": 9.661, "c": 12.086}, "sites": [["In", "3a", 0, 0, 0], ["Mo", "18f", 0.0122, 0.1648, 0.4084], ["Se", "6c", 0, 0, 0.2437], ["Se", "18f", 0.0078, 0.3705, 0.2506]], "relaxed_in": "r²SCAN", "starting_structure": "a calculated one from the Materials Project"}, "values": {"sites": {"In": {"Vzz_1e21_V_per_m2": -7.46, "asymmetry": 0.0, "Vzz_axis": "along c (towards a neighbouring Se)", "isotope": "115In", "quadrupole_coupling_size_MHz": 139, "highest_NQR_line_MHz": 23.2}, "Mo": {"Vzz_1e21_V_per_m2": -2.38, "asymmetry": 0.72, "isotope": "95Mo", "quadrupole_coupling_size_MHz": 1.27, "highest_NQR_line_MHz": 0.351}, "Se1": {"Vzz_1e21_V_per_m2": 1.99, "asymmetry": 0.0}, "Se2": {"Vzz_1e21_V_per_m2": -8.29, "asymmetry": 0.4}}}, "ground_state": {"method": "r²SCAN", "program": "dft", "energy_above_hull_meV_per_atom": 32, "magnetic_order": "none"}, "notes_on_the_results": {"notes": ["By Löwdin's projections, In's p orbital along the axis of Vzz holds 0.44 electrons, and the two across it 0.34 each on average. These counts move charge from anions to cations, so they compare only between sites with like neighbours, and to about 0.03 electron. In our tests an imbalance of under 0.2 electron followed the gradient poorly.", "At Mo, Se1 and Se2, a coarser mesh of k-points may change the gradient by up to a quarter, or by 0.04 × 10²¹ V/m² where it is small."]}, "run_times": {"this_property": ["r²SCAN single point with electric field gradients, 2 runs (15 atoms): 12 s (250 k-points) and 25 s (648 k-points) on 16 vCPUs (AMD EPYC).", "r²SCAN single point (15 atoms, 250 k-points): 21 s on 16 vCPUs (Intel Xeon).", "Together these used 15 vCPU-minutes."]}}